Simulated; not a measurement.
{"formula": "LiNiAmF6", "space_group": "P-31c", "property": "magnetic ordering temperature, exchange couplings and magnons", "method": {"name": "r²SCAN+U (U = 2.4 eV on Ni) fit to collinear orders' energies, with a classical Monte Carlo", "program": "The DFT code and UppASD 6.0.2", "known_error": "On oxides and fluorides with a U it was mostly too low, and came within a quarter of the measured ordering temperature for 7 of 9 in our first test but only 1 of 11 in a second, where it gave 0.1 to 2 times the measured one, and it was far too high for a ferromagnetic iodide."}, "notes": ["These values belong to the calculated collinear order, which may well not be the real one, and another order would have others.", "The couplings are from the energies of collinear orders, with the relaxed crystal held. 15 runs were made, in cells of up to 36 atoms. The k-meshes have 54 to 108 points. The order's distortion, which is averaged out of the structure, is left out of these runs too. It lowers the calculated order, so the model can understate that order's stability and its ordering temperature.", "The Curie–Weiss temperature is much rougher than an ordering temperature, and can have the wrong sign where couplings compete.", "With a U the couplings and magnons may still be too strong. Classical spins order too low, which can hide that in the temperature.", "The remaining notes are on the crystal's structure and ground state.", "Nearly all the compounds of Am from which the hull is built are copies of like elements' compounds, so a missing competing phase is likelier than usual.", "A partly filled 5f shell has several states in r²SCAN, and a calculation can end in one that is up to 0.1 eV per atom above the lowest, with another gap and another ranking of the magnetic orders. In our tests against measurement, r²SCAN bound trivalent americium too weakly, by about 0.8 eV for each Am atom, and tetravalent by 0.4. So it can make americium divalent where it really isn't.", "The ground state's moments on americium are the spins alone, without the orbital moments that spin–orbit coupling brings. In trivalent americium, the usual kind, the orbital moment cancels the spin, so americium may really have no moment.", "r²SCAN puts the filled 5f levels of americium too high and the empty ones too low, so the real gap may be much wider than r²SCAN's, as it was by 1.5 to 2 eV in our tests of three dioxides.", "The ground state's two gaps alone don't show whether spin–orbit coupling has inverted the bands.", "With spin–orbit coupling a gap in r²SCAN+U is usually too narrow, unless the bands are inverted, so it needn't be nearer the real one than the gap without.", "r²SCAN+U can choose the wrong magnetic order, or give one to a crystal that really has none."], "caution": "Some of these results are doubtful; see the notes after them.", "structure": {"cell": {"a": 5.138, "c": 10.124}, "sites": [["Li", "2c", "1/3", "2/3", 0.25], ["Ni", "2d", "2/3", "1/3", 0.25], ["Am", "2b", 0, 0, 0], ["F", "12i", 0.0021, 0.3564, 0.6386]], "relaxed_in": "r²SCAN+U (U = 2.4 eV on Ni)", "starting_structure": "a guess, made by putting other elements into another crystal's structure, with its cell estimated from like compounds, by learned potentials and a fit to DFT's volumes"}, "values": {"curie_temperature_K": null}, "ground_state": {"method": "r²SCAN+U", "program": "dft", "energy_above_hull_meV_per_atom": 58, "magnetic_order": "ferrimagnetic", "kind_of_order_is_decided_in_this_method": false}, "notes_on_the_results": {"notes": ["The fit is too poor for any of the figures below to be given as a value. Such a misfit comes from couplings of more than two spins, from orbitals that are filled differently in different orders, or from longer couplings than could be fitted.", "They are fitted to E = −Σ J e·e over pairs of unit vectors, so a positive J favours parallel spins. There are 7 couplings, out to 7.2 Å, which take in those of longer bonds. Of the couplings, 3 are too small to tell from none, and taken as none. The fit has no separate term for one bond within that reach, at 7.21 Å, so its coupling is either missing or taken in by others. The fit misses the energies by 0.89 meV per spin, where those energies span 5.0 meV per spin. The spins are Ni 2.0 and Am 6.0 μB, by the orders' net moments. Spin–orbit coupling is left out, and the functional describes the f moments of Am badly, so what follows may be far from the truth.", "The chief couplings in meV, each with the first atom's number of such neighbours and how their spins lie: Ni–Am −0.57 (6 at 3.90 Å, opposed); Am–Am +1.05 (2 at 5.06 Å, parallel); Ni–Ni −0.62 (6 at 5.14 Å, parallel), −0.45 (6 at 5.87 Å, parallel).", "All of one atom's couplings add up to: Ni −2.95, Am +5.54 meV. In such a sum each counts as positive where it favours this order. In the model, parallel spins lie 3.4 meV per spin above this order, with the structure held.", "Cooled in UppASD, the model ends in a spiral or canted state, 0.98 meV per spin below this order. That gain is 60.3% of the cooled state's energy. In that state the Ni–Am pairs at 3.90 Å that are opposed in this order have a mean cosine of −0.36, and the Ni–Ni pairs at 5.14 Å that are parallel in this order have a mean cosine of −0.31. The gain is under twice what the fit misses its own energies by, so it doesn't show which state is really lower.", "In a classical Monte Carlo (UppASD) the cooled state orders at 6.1 K, against 13 K in mean field. That state isn't the collinear order that was calculated. The Curie–Weiss temperature is −3.1 K for these classical spins. In a ferrimagnet the Curie–Weiss temperature describes only the susceptibility far above the transition, and says little about the transition itself.", "With the same couplings, quantum spins that all had one S would have mean-field and Curie–Weiss temperatures (S + 1)/S times as large as these classical ones. But the model's moments differ in size, and if the real spins do too, no such factor holds.", "The remaining notes are on the crystal's structure and ground state.", "The magnetic order is undecided, since the lowest states are too close to rank with confidence.", "The gap depends on the order: in r²SCAN+U and on the same k-points, another state, with opposed spins and no net moment, has a gap that is 0.07 eV wider.", "A distortion to a lower symmetry strains the crystal by up to 2.3% and shifts atoms by up to 0.05 Å, which is averaged out in the structure that is given."]}, "run_times": {"this_property": ["r²SCAN+U single point, 13 runs (spin-polarised): from 16 s (18 atoms, 108 k-points) to 4.6 min (36 atoms, 54 k-points) on 16 vCPUs (AMD EPYC), summing to 21 min.", "r²SCAN+U single point, 2 runs (18 atoms, 108 k-points, spin-polarised): 21 to 35 s each on 4 vCPUs (AMD EPYC).", "UppASD, classical Heisenberg Monte Carlo temperature scan with the model's ground state (8 spins and 52 couplings per cell, supercells of some thousands of spins): 27 s on 16 vCPUs (AMD EPYC).", "Together these used 5.8 vCPU-hours."]}}